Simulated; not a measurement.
{"formula": "Cu2FeO2(BO3)", "space_group": "P2_1/c", "property": "refractive index and optical absorption", "method": {"name": "r²SCAN+U by independent particles, moved to HSE06's gap, without excitons, local fields, phonons or spin–orbit coupling", "program": "dft", "known_error": "We have no test on magnets, and in our tests on 54 other crystals with direct gaps over 1.2 eV, it missed the refractive index measured below the gap by 3% on average."}, "notes": ["The onsets share the error of HSE06's gap. In our tests on 44 magnetic insulators of 3d metals, HSE06 missed the measured gap, mostly an edge of absorption, by 0.7 eV on average, and was usually too wide.", "The remaining notes are on the crystal's structure and ground state.", "r²SCAN binds monovalent Cu in oxides too weakly against divalent Cu and the metal, by about 0.1 eV for each Cu atom in our test against measurement. So it makes Cu₂O unstable against CuO and Cu, though the real one is stable.", "r²SCAN+U can choose the wrong magnetic order, or give one to a crystal that really has none."], "caution": "Some of these results are doubtful; see the notes after them.", "structure": {"cell": {"a": 3.087, "b": 12.058, "c": 9.624, "beta": 97.89}, "sites": [["Cu", "2a", 0, 0, 0], ["Cu", "2d", 0.5, 0, 0.5], ["Cu", "4e", 0.0716, 0.2221, 0.4858], ["Fe", "4e", 0.4149, 0.6202, 0.2697], ["B", "4e", 0.4516, 0.6308, 0.7375], ["O", "4e", 0.0246, 0.1464, 0.095], ["O", "4e", 0.1319, 0.0907, 0.3665], ["O", "4e", 0.339, 0.7307, 0.6759], ["O", "4e", 0.4604, 0.5369, 0.657], ["O", "4e", 0.438, 0.1271, 0.6197]], "relaxed_in": "r²SCAN+U (U = 2.5 eV on Fe)", "starting_structure": "a calculated one from the Materials Project"}, "values": {"refractive_index_at_long_wavelengths": 2.12, "electronic_permittivity": 4.48, "refractive_index_at_589_nm": 2.21, "refractive_index_at_589_nm_by_polarisation": {"at 17° from a": 2.04, "along b": 2.25, "at 25° from c": 2.34}, "birefringence_at_long_wavelengths": 0.238, "birefringence_at_589_nm": 0.294, "abbe_number": 14, "onset_of_direct_absorption_at_1_per_μm_eV": 3.3, "onset_above_band_gap_eV": 0.14, "onset_of_direct_absorption_at_10_per_μm_eV": 3.58, "direct_absorption_at_589_nm_per_μm": 0, "efficiency_of_an_ideal_solar_cell_0.5_μm_thick_by_direct_absorption_percent": 2.2}, "ground_state": {"method": "r²SCAN+U", "program": "dft", "energy_above_hull_meV_per_atom": 32, "magnetic_order": "antiferromagnetic"}, "notes_on_the_results": {"notes": ["Every transition is moved up by 1.97 eV, which makes the least direct gap 3.19 eV, as in HSE06. The band gap in HSE06 is 3.16 eV, and without phonons nothing is absorbed between the two.", "The transition across r²SCAN+U's least direct gap is forbidden or nearly so: its Kane energy 2|p|²/m is under 0.01 eV. The first transition at that point whose mean Kane energy is 1 eV or more lies 2.82 eV higher.", "The polarisations' onsets lie close together: their spread, from where one reaches 1 per μm to where all do, is 0.05 eV.", "Up to 10 eV, the mean ε₂, smoothed by 0.1 eV, has peaks of 3.3 at 3.9 eV, 3.8 at 5.2 eV and 3.8 at 6.2 eV.", "Sunlight (AM1.5G) offers 1.2 mA/cm² above the band gap of 3.16 eV, of which a film 500 nm thick on a mirror, with no reflection at its front, absorbs 0.9. With only the radiative loss of a perfect absorber with that gap, a film's efficiency would be 2.2%. That is as uncertain as the absorption near the edge.", "The shift exceeds the gap that it corrects, so the strength of the absorption near the edge is uncertain. Where that absorption is strong, the index is uncertain too, even at long wavelengths. In a magnet one shift for all transitions is crude, and those within an ion's own shell, which colour many such crystals, are missing. Its magnetic order, with its orbitals, has less symmetry than the given structure, and so adds to any difference between polarisations. Domains, or warmth, would average that part out.", "The remaining notes are on the crystal's structure and ground state.", "A non-collinear magnetic order, of which none was calculated, is likely to be lower.", "In its magnetic order, a distortion shifts atoms by up to 0.02 Å, which is averaged out in the structure that is given.", "The crystal has moments on Cu, which has no U, and in our tests on such compounds the gap in r²SCAN+U was typically a third of HSE06's."]}, "run_times": {"this_property": ["HSE06 single point with band energies (72 atoms, 6 k-points, bands at 6 k-points, spin-polarised): 1.8 min on 32 vCPUs (AMD EPYC).", "r²SCAN+U single point with independent-particle optics (72 atoms, 63 k-points, 561 bands, k·p interpolation between the k-points, spin-polarised): 8.7 min on 16 vCPUs (AMD EPYC).", "r²SCAN+U single point with independent-particle optics (72 atoms, 63 k-points, 1 k-point for the optics, 126 empty bands, spin-polarised): 10 min on 16 vCPUs (AMD EPYC).", "Together these used 6.0 vCPU-hours."]}}